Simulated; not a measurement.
{"formula": "Cs3CeHo2Te6", "space_group": "C2/m", "property": "vacancy", "of": {"defect": "Ho vacancy", "charge": 0}, "method": {"name": "r²SCAN+rVV10 supercell, relaxed in a fixed cell", "program": "our DFT code", "known_error": "In 25 pure metals the vacancy's energy was 0.3 eV from the measured one on average and up to 1.1 eV off, and five vacancies other than O's in compounds with a gap were 0.2 to 1.1 eV too low; no alloy or metallic compound was checked, and of magnetic compounds only two oxides, whose O vacancies were 0.3 and 0.9 eV too high."}, "notes": ["It is in an antiferromagnetic supercell of 72 atoms that repeats every 13.0 Å.", "The 4f electrons of Ho are held in the core, so a vacancy's electrons or holes can't change their number here. If they do in the real crystal, the vacancy takes less energy.", "Without a U, a semilocal functional misjudges the 4f shell of Ce. So a vacancy that changes the number of 4f electrons may be 1 eV or more off, and in an oxide one that adds to them is probably too cheap.", "In the compound the chemical potential of Ho is at most its element's, and wherever it is lower, the vacancy costs less by as much.", "Only the neutral defect was calculated, though in a crystal with a gap a charged one may cost less.", "The values leave out spin–orbit coupling.", "The remaining notes are on the crystal's structure and ground state.", "Ho is calculated as trivalent, with its 4f electrons held in the core, so their moment and levels are left out. Its PAW file is pslibrary's, regenerated with an added f projector that was set by agreement with VASP.", "r²SCAN leaves the 4f electron of trivalent Ce at the Fermi level, which can make an insulator a metal. A partly filled 4f shell has several states in r²SCAN, and a calculation can end in one that is up to 0.1 eV per atom above the lowest.", "The ground state leaves out spin–orbit coupling, which may narrow its gap.", "r²SCAN+rVV10 can choose the wrong magnetic order, or give one to a crystal that really has none."], "caution": "Some of these results are doubtful; see the notes after them.", "structure": {"cell": {"a": 7.871, "b": 13.634, "c": 9.232, "beta": 106.52}, "sites": [["Cs", "2a", 0, 0, 0], ["Cs", "4g", 0, 0.3371, 0], ["Ce", "2d", 0, 0.5, 0.5], ["Ho", "4h", 0, 0.1671, 0.5], ["Te", "4i", 0.2196, 0, 0.6911], ["Te", "8j", 0.2364, 0.328, 0.6929]], "relaxed_in": "r²SCAN+rVV10", "starting_structure": "a calculated one from the Alexandria database"}, "values": {"formation_energy_with_its_atom_put_in_its_element_eV": 6.25, "the_same_with_no_atom_moved_eV": 6.38, "element_as": "hcp Ho (space group P6_3/mmc; taken without spin, though weak 5d moments would lower that metal by about 20 meV per atom in r²SCAN with 4f frozen)", "change_of_net_moment_without_the_4f_moments_of_Ho_muB": null}, "ground_state": {"method": "r²SCAN+rVV10", "program": "our DFT code", "energy_above_hull_meV_per_atom": 4, "magnetic_order_without_the_4f_moments_of_Ho": "antiferromagnetic"}, "notes_on_the_results": {"notes": ["In the unrelaxed cell, electrons or holes crowd the bands, for which our own rough estimate has taken 0.85 eV off. Without such corrections, relaxing gains 0.71 eV.", "Relaxing moves the nearest atoms: 6 Te by 0.18 Å outwards.", "It has a net moment of 0.17 μB. This cell's electrons don't divide between the spins in whole numbers, as a lone defect's would, so its moment is unsure. The crystal's gap in r²SCAN+rVV10 is 1.00 eV, and the vacancy leaves 39.0 empty states in it, about 0.3 eV above the valence band (from −0.3 to 0.8 eV in this cell). Further empty levels lie down to about 0.2 eV under the conduction band. Electrons or holes crowd the band of so small a cell, and an estimate of that, 0.27 eV, has been taken off the energy. Even so, the vacancy's energy can lie 0.5 eV from a lone one's.", "A learned potential (PET-OMat) gave DFT its first guess, and found no other low minimum by pushing the atoms around this vacancy. Seven further starting structures for DFT had a new bond between two of the vacancy's anions, or one anion moved into the empty site. Those gave no clearly lower form. Also relaxed: the same site from a starting structure with bonded anions, 0.42 eV higher (its largest move is Te's 0.75 Å and its shortest new contact is Te–Te at 2.78 Å); the same site from a starting structure with bonded anions, 0.60 eV higher (its largest move is Te's 0.81 Å and its shortest new contact is Te–Te at 2.81 Å); the same site from a starting structure with an anion in the empty site, 1.16 eV higher (its largest move is Te's 2.15 Å and its shortest new contact is Te–Te at 3.01 Å). A hybrid might put the form with bonded anions lowest, since a functional without exact exchange favours holes that are spread out. HSE with 34.5% exact exchange and spin–orbit coupling puts the Te–Te pair of CdTe's Cd vacancy 0.52 eV under the tetrahedral form (Kavanagh et al., arXiv:2103.00984).", "The remaining notes are on the crystal's structure and ground state.", "Beside the open 4f shell of trivalent Ce, the gap in r²SCAN+rVV10 usually opens at the 4f levels, and one of this size was typically a third of HSE06's in our tests."]}, "run_times": {"this_property": ["The learned potential PET-OMat, relaxations of a supercell with a vacancy (71 atoms, 1 defect position): 31 s on 16 vCPUs (Intel Xeon).", "Our DFT code, r²SCAN+rVV10 relaxation in a fixed cell, 9 runs (4 k-points, spin-polarised): from 2.7 min (71 atoms, 6 steps) to 11 min (71 atoms, 7 steps) on 16 vCPUs, summing to 51 min.", "Our DFT code, r²SCAN+rVV10 single point, 9 runs (spin-polarised): from 35 s (24 atoms, 24 k-points) to 8.6 min (71 atoms, 8 k-points) on 16 vCPUs, summing to 28 min.", "Together these used 21 vCPU-hours.", "Its runs, timed or not, include those on the perfect crystal, but not any shared ones behind its element's energy."]}}